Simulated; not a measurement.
{"material": "AlN with B on 4.17% of the cation sites, as a (0001) film at -2% biaxial strain", "wanted": "its permittivity, stiffness and piezoelectric constants", "series": ["AlN with 2 B on cation sites, in a cell of 48 formula units, as a film: the strain changes", "AlN with n B on cation sites, in a cell of 48 formula units, as a film at -2% strain: the number n changes"], "method": "Plane-wave PAW DFT in our DFT code, at 0 K, in a neutral periodic cell of 48 formula units, Al46B2N48, with a smooth cutoff centred at 570 eV (510 in HSE06). Structures were searched with the learned potential PET-MAD, and relaxed on the forces of r²SCAN+rVV10. The cations are in one fixed quasi-random arrangement. The film is a bulk cell with no surfaces, whose plane is held at this strain from the same composition's stress-free wurtzite phase (positive is tensile). Its height is free. Values in r²SCAN, PBEsol and LDA are each relaxed again in that functional, on its own lattice. Gaps are between the last filled and the first empty level on four k-points that include Γ, after a search for lower electronic states, and HSE06's are on the r²SCAN+rVV10 structures. Optical permittivities and Born charges are by perturbation theory, on k-points that our DFT code refines. The ions' harmonic response, the stiffness and the Berry phases are by finite differences on the k-point (¼, ¼, ¼).", "definitions": "Permittivities are relative and at fixed strain, stiffnesses are at fixed field, and piezoelectric constants are the proper ones. All are those of one domain, with no part from moving walls, hopping defects or a change of phase. Axis 3 is c, from a cation to the anion that it bonds along c, and the tensors are averaged about it. d33f = e33/C33 and e31f = e31 − e33·C13/C33 are a clamped film's, kt² = e33²/(e33² + ε₀·ε33·C33), and the sound speed is the longitudinal one at open circuit. Stiffnesses are the slopes of the stress in the strained state, and C13 is that of σ3. The effective polar frequency is that at which one vibration with all the Born charges' strength would give the ions' part of the permittivity. The shifts are means along axis 3, for a field or a strain along it, and linearity is tested only there. Coordinations are Hoppe's effective ones.", "known_errors": ["Mean errors of r²SCAN+rVV10 against measurements at room temperature, with marks that were set beforehand: undoped wurtzites' stiffness, 5% on 15 values (mark 10%); undoped wurtzites' piezoelectric constants, 17% on 6 values (mark 20%); undoped wurtzites' static permittivity, 8% on 5 values (mark 15%); AlScN's stiffness, 5% on 14 values (mark 10%) and 8% on 6 changes with doping (mark 50%); AlScN's piezoelectric constants e, 10% on 11 values (mark 20%) and 22% on 2 changes with doping (mark 50%); AlScN's piezoelectric constants d, 13% on 7 values (mark 30%); d33 in wurtzite alloys other than AlScN, 57% on 4 values (mark 30%), which misses; their gain in d33, 37% on 6 changes with doping (mark 50%); AlN alloys' coupling, 36% on 7 values (mark 30%) and 65% on 2 changes with doping (mark 50%), which misses; AlN alloys' sound speed, 6% on 5 values (mark 7%) and 20% on 3 changes with doping (mark 50%); AlN alloys' static permittivity, 19% on 8 values (mark 20%); wurtzites' optical permittivity, 12% on 11 values (mark 10%) and 37% on 5 changes with doping (mark 50%), which misses.", "For AlN and its alloys alone, the sizes were off by these amounts: static permittivity −35 to +15% (9 values); constants e −13 to +24% (14 values); constants d −22 to +28% (9 values); coupling −4 to +94% (7 values); stiffness −16 to +14% (19 values); optical permittivity −6 to −3% (3 values).", "Most alloys' measured values are films' or resonators', and laboratories differ by up to about half, so that error may not all be the method's. Strained films, GaN's piezoelectric constants and hosts other than AlN, GaN and ZnO weren't checked against measurements.", "Against denser k-meshes, in three alloys, the semilocal permittivities, stiffnesses and e33 moved by 0.2% at most, and the shears' e by under 2%.", "In 8 polar cells VASP, along our DFT code's patterns of shifts, differed on average by 12.6% in the ions' part of ε33, 1.2% in e33 and 0.3% in C33.", "In 12 nitride alloys, the standard deviation between two or three quasi-random arrangements was 0 to 8% in e33, 1 to 12% in d33f and 0 to 5% in ε33."], "phases": {"wurtzite": {"static_permittivity_33": {"r²SCAN+rVV10": 9.02, "r²SCAN": 9.06, "PBEsol": 9.58, "LDA": 9.32}, "static_permittivity_11": {"r²SCAN+rVV10": 7.64, "r²SCAN": 7.65, "PBEsol": 8.11, "LDA": 7.92}, "optical_permittivity_33": {"r²SCAN+rVV10": 4.42, "r²SCAN": 4.41, "PBEsol": 4.81, "LDA": 4.71}, "optical_permittivity_11": {"r²SCAN+rVV10": 4.18, "r²SCAN": 4.17, "PBEsol": 4.53, "LDA": 4.44}, "e33_C_per_m2": {"r²SCAN+rVV10": 1.1, "r²SCAN": 1.05, "PBEsol": 1.18, "LDA": 1.25}, "e31_C_per_m2": {"r²SCAN+rVV10": -0.69, "r²SCAN": -0.67, "PBEsol": -0.73, "LDA": -0.76}, "e15_C_per_m2": {"r²SCAN+rVV10": -0.43, "r²SCAN": -0.41, "PBEsol": -0.47, "LDA": -0.49}, "d33f_pm_per_V": {"r²SCAN+rVV10": 2.44, "r²SCAN": 2.35, "PBEsol": 2.82, "LDA": 2.83}, "e31f_C_per_m2": {"r²SCAN+rVV10": -0.96, "r²SCAN": -0.93, "PBEsol": -1.05, "LDA": -1.09}, "thickness_coupling_kt2_percent": {"r²SCAN+rVV10": 3.2, "r²SCAN": 3.0, "PBEsol": 3.8, "LDA": 4.1}, "C33_GPa": {"r²SCAN+rVV10": 450, "r²SCAN": 448, "PBEsol": 419, "LDA": 440}, "C11_GPa": {"r²SCAN+rVV10": 457, "r²SCAN": 456, "PBEsol": 424, "LDA": 443}, "C12_GPa": {"r²SCAN+rVV10": 174, "r²SCAN": 171, "PBEsol": 168, "LDA": 177}, "C13_GPa": {"r²SCAN+rVV10": 113, "r²SCAN": 111, "PBEsol": 112, "LDA": 118}, "C44_GPa": {"r²SCAN+rVV10": 117, "r²SCAN": 118, "PBEsol": 105, "LDA": 110}, "sound_speed_along_c_km_per_s": {"r²SCAN+rVV10": 11.71, "r²SCAN": 11.69, "PBEsol": 11.38, "LDA": 11.54}, "gap_eV": {"r²SCAN+rVV10": 5.26, "r²SCAN": 5.27, "PBEsol": 4.45, "LDA": 4.75, "HSE06": 6.02}, "lattice_constants_A": {"r²SCAN+rVV10": [3.021, 4.993], "r²SCAN": [3.024, 4.998], "PBEsol": [3.029, 5.006], "LDA": [3.006, 4.968]}, "what_explains_them_in_r²SCAN+rVV10": {"c_over_a": 1.653, "mean_u": 0.3762, "least_and_most_buckling_of_a_column_A": [0.59, 0.73], "volume_per_cation_site_A3": 19.73, "density_g_per_cm3": 3.393, "by_element": {"Al": {"coordination": 4.0, "bond_A": 1.867, "bader_charge_e": 2.5, "born_charge_11_33_e": [2.52, 2.67], "shift_against_N_pm_per_MV_per_cm": 0.19, "shift_against_N_pm_per_percent_of_strain": 0.8}, "B": {"coordination": 4.0, "bond_A": 1.648, "bader_charge_e": 2.21, "born_charge_11_33_e": [2.34, 2.38], "shift_against_N_pm_per_MV_per_cm": 0.21, "shift_against_N_pm_per_percent_of_strain": -0.43}, "N": {"coordination": 3.9, "bond_A": 1.85, "bader_charge_e": -2.49, "born_charge_11_33_e": [-2.52, -2.66]}}, "mean_stress_in_the_plane_GPa": -10.8, "effective_polar_frequency_11_33_per_cm": [711, 650], "ions'_part_of_the_permittivity_33": {"linear": 4.6, "between fields of ±1 MV/cm": 4.6}, "with_the_ions_clamped": {"e33_C_per_m2": -0.54, "C33_GPa": 528}, "ions'_part_of_e33_C_per_m2": {"linear": 1.63, "between strains of ±0.5%": 1.64}}}}, "changes": {"from": "AlN with B on 4.17% of the cation sites, as a (0001) film at 0% biaxial strain", "the wurtzite phase's static permittivity along c": {"r²SCAN+rVV10": -0.3, "r²SCAN": -0.29, "PBEsol": -0.36, "LDA": -0.35, "methods_agree_on_the_sign": "yes"}, "the wurtzite phase's e33, in C/m²": {"r²SCAN+rVV10": -0.37, "r²SCAN": -0.37, "PBEsol": -0.38, "LDA": -0.37, "methods_agree_on_the_sign": "yes"}, "the wurtzite phase's d33 with its plane clamped, in pm/V": {"r²SCAN+rVV10": -1.3, "r²SCAN": -1.28, "PBEsol": -1.48, "LDA": -1.44, "methods_agree_on_the_sign": "yes"}, "the wurtzite phase's thickness coupling kt², in %": {"r²SCAN+rVV10": -3.0, "r²SCAN": -2.9, "PBEsol": -3.3, "LDA": -3.4, "methods_agree_on_the_sign": "yes"}, "the wurtzite phase's C33, in GPa": {"r²SCAN+rVV10": 58, "r²SCAN": 56, "PBEsol": 57, "LDA": 61, "methods_agree_on_the_sign": "yes"}}, "r²SCAN+rVV10_structure_of_the_wurtzite_phase": {"cell_A": [[9.062, 0.0, 0.0], [0.0, 10.464, 0.0], [0.0, 0.0, 9.985]], "fractional_positions": {"Al": "0.0004 0.9986 0.0001; 0.1680 0.2483 0.0002; 0.9979 0.1661 0.2498; 0.1673 0.4147 0.2506; 0.0033 0.0006 0.5003; 0.1683 0.2437 0.5005; 0.9993 0.1665 0.7511; 0.1668 0.4157 0.7505; 0.0004 0.5002 0.0006; 0.1671 0.7517 0.9999; 0.9969 0.6666 0.2505; 0.1705 0.9182 0.2544; 0.0024 0.5006 0.5005; 0.1713 0.7538 0.5008; 0.9994 0.6676 0.7501; 0.1689 0.9181 0.7439; 0.3342 0.9991 0.9983; 0.4994 0.2499 0.0000; 0.3354 0.1618 0.2537; 0.5009 0.4211 0.2508; 0.4984 0.2451 0.5007; 0.3338 0.1640 0.7444; 0.5013 0.4171 0.7500; 0.3334 0.5000 0.0002; 0.5034 0.7496 0.0035; 0.3375 0.6657 0.2502; 0.5006 0.9148 0.2543; 0.3332 0.4988 0.5012; 0.4978 0.7527 0.4945; 0.3347 0.6670 0.7505; 0.4980 0.9164 0.7432; 0.6654 0.9993 0.9996; 0.8326 0.2513 0.0006; 0.6665 0.1677 0.2505; 0.8315 0.4229 0.2511; 0.6625 0.0012 0.5008; 0.8333 0.2515 0.5005; 0.6669 0.1667 0.7508; 0.8321 0.4184 0.7497; 0.6662 0.5043 0.0045; 0.8296 0.7479 0.0043; 0.8288 0.9126 0.2507; 0.6646 0.5028 0.4940; 0.8312 0.7490 0.4945; 0.6662 0.6671 0.7484; 0.8329 0.9152 0.7499", "B": "0.3339 0.9999 0.5001; 0.6657 0.6678 0.2510", "N": "0.9988 0.9961 0.1900; 0.1685 0.2465 0.1896; 0.9987 0.1665 0.4376; 0.1683 0.4123 0.4391; 0.9990 0.0000 0.6882; 0.1661 0.2490 0.6882; 0.9992 0.1664 0.9399; 0.1668 0.4157 0.9389; 0.0015 0.5000 0.1886; 0.1672 0.7514 0.1896; 0.0033 0.6693 0.4384; 0.1851 0.9263 0.4456; 0.0006 0.5004 0.6890; 0.1674 0.7497 0.6887; 0.9990 0.6680 0.9401; 0.1678 0.9178 0.9338; 0.3362 0.9968 0.1852; 0.4996 0.2522 0.1895; 0.3339 0.1469 0.4452; 0.4980 0.4132 0.4383; 0.3338 0.9997 0.6675; 0.5006 0.2501 0.6884; 0.3341 0.1650 0.9344; 0.5018 0.4175 0.9398; 0.3326 0.4999 0.1878; 0.5182 0.7425 0.1964; 0.3330 0.6651 0.4375; 0.4819 0.9262 0.4448; 0.3334 0.4998 0.6895; 0.5007 0.7490 0.6832; 0.3349 0.6677 0.9402; 0.4993 0.9153 0.9343; 0.6651 0.0002 0.1890; 0.8316 0.2542 0.1888; 0.6673 0.1671 0.4381; 0.8339 0.4191 0.4385; 0.6670 0.0002 0.6884; 0.8332 0.2511 0.6891; 0.6667 0.1664 0.9390; 0.8314 0.4187 0.9395; 0.6657 0.5198 0.1963; 0.8148 0.7402 0.1958; 0.6640 0.6695 0.4181; 0.8325 0.9175 0.4385; 0.6661 0.5016 0.6837; 0.8323 0.7492 0.6841; 0.6661 0.6671 0.9352; 0.8329 0.9146 0.9398"}}, "run_times": ["one phase's search with PET-MAD, and its r²SCAN+rVV10 relaxations in our DFT code (96 atoms): 122 s on 4 vCPUs (AMD EPYC).", "one phase's search with PET-MAD, and its r²SCAN+rVV10 relaxations in our DFT code (96 atoms): 98 s on 8 vCPUs (AMD EPYC).", "one phase's r²SCAN+rVV10 relaxations in our DFT code as a clamped film, with starts and steps from PET-MAD (96 atoms): 123 s on 4 vCPUs (AMD EPYC).", "r²SCAN+rVV10 relaxations and responses to fields and strains, for 1 phase, in our DFT code (96 atoms): 882 s on 8 vCPUs (AMD EPYC).", "the phases relaxed again in r²SCAN, in our DFT code, with steps from PET-MAD (96 atoms): 63 s on 4 vCPUs (AMD EPYC).", "r²SCAN relaxations and responses to fields and strains, for 1 phase, in our DFT code (96 atoms): 401 s on 8 vCPUs (AMD EPYC).", "the phases relaxed again in PBEsol, in our DFT code, with steps from PET-MAD (96 atoms): 56 s on 4 vCPUs (AMD EPYC).", "PBEsol relaxations and responses to fields and strains, for 1 phase, in our DFT code (96 atoms): 314 s on 8 vCPUs (AMD EPYC).", "the phases relaxed again in LDA, in our DFT code, with steps from PET-MAD (96 atoms): 62 s on 4 vCPUs (AMD EPYC).", "LDA relaxations and responses to fields and strains, for 1 phase, in our DFT code (96 atoms): 267 s on 8 vCPUs (AMD EPYC).", "HSE06 single points in our DFT code, with a search for lower electronic states (96 atoms): 12 s on one H200."]}